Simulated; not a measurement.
{"formula": "Y2Al3Ge2", "space_group": "C2/m", "property": "electric field gradients and quadrupole couplings", "method": {"name": "r²SCAN", "program": "dft", "known_error": "In our tests on 74 crystals, 83 quadrupole couplings of various elements lay typically 10% from the measured ones, and within 25% four times in five, though small ones can be far off."}, "notes": ["The gradients are for atoms at rest. Vzz is the tensor's principal value of largest size. A coupling is the size of eQVzz/h, for the isotope's tabulated quadrupole moment Q (Stone, IAEA, INDC(NDS)-0833, 2021). A site's number counts its element's sites in the structure's order."], "caution": "Some of these results are doubtful; see the notes after them.", "values": {"sites": {"Y": {"Vzz_1e21_V_per_m2": -2.27, "asymmetry": 0.62}, "Al1": {"Vzz_1e21_V_per_m2": 1.96, "asymmetry": 0.66, "Vzz_axis": "at 39° to its shortest bond (to Ge)", "isotope": "27Al", "quadrupole_coupling_size_MHz": 6.94, "highest_NQR_line_MHz": 1.94}, "Al2": {"Vzz_1e21_V_per_m2": -0.87, "asymmetry": 0.54, "Vzz_axis": "at 88° to its shortest bond (to Ge)", "isotope": "27Al", "quadrupole_coupling_size_MHz": 3.1, "highest_NQR_line_MHz": 0.885}, "Ge": {"Vzz_1e21_V_per_m2": 7.69, "asymmetry": 0.43, "isotope": "73Ge", "quadrupole_coupling_size_MHz": 36.5, "highest_NQR_line_MHz": 5.99}}}, "structure": {"cell": {"a": 10.268, "b": 4.056, "c": 6.75, "beta": 100.3}, "sites": [["Y", "4i", 0.3829, 0, 0.6834], ["Al", "2a", 0, 0, 0], ["Al", "4i", 0.3042, 0, 0.124], ["Ge", "4i", 0.0989, 0, 0.6421]], "relaxed_in": "r²SCAN", "starting_structure": "a calculated one from the Alexandria database"}, "ground_state": {"method": "r²SCAN", "program": "dft", "energy_above_hull_meV_per_atom": 37, "magnetic_order": "none"}, "notes_on_the_results": {"notes": ["By Löwdin's projections, Al1's p orbital along the axis of Vzz holds 0.55 electrons, and the two across it 0.72 each on average; Al2's p orbital along the axis of Vzz holds 0.81 electrons, and the two across it 0.67 each on average. These counts move charge from anions to cations, so they compare only between sites with like neighbours, and to about 0.03 electron. In our tests an imbalance of under 0.2 electron followed the gradient poorly.", "At Y and Ge, a coarser mesh of k-points may change the gradient by up to a quarter, or by 0.04 × 10²¹ V/m² where it is small."]}, "run_times": {"this_property": ["r²SCAN single point with electric field gradients, 2 runs (7 atoms): 11 s (1,536 k-points) and 20 s (3,200 k-points) on 16 vCPUs (AMD EPYC).", "r²SCAN single point (7 atoms, 750 k-points): 11 s on 16 vCPUs (AMD EPYC).", "Together these used 11 vCPU-minutes."]}}